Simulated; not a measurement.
{"material": "Pm-3n Nb₃Au(100) on P6₂22 NbGe₂(10-11)", "family": "joints between two conductors", "design": {"substrate": "NbGe2", "film": "Nb3Au", "fit": 1}, "method": "One abrupt interface between two stoichiometric slabs in vacuum, at 0 K, with the film strained to the substrate. Indices are on the axes of each space group's standard setting. Each crystal was relaxed beforehand in r²SCAN+rVV10 in VASP. The learned potential PET-MAD ranked its faces and endings, and with D3 chose the arrangement, and but for magnetic metals and some other magnets set the film's thinning and inner displacements and each slab's far face, which DFT holds as they are. r²SCAN+rVV10 in our DFT code (PAW, 480 eV, dipole correction) relaxed up to 6 Å on each side of the interface, and the same atoms of each slab alone, for up to three pairs of endings. The values are those of the pair with the highest work of separation less the cost of its two cuts, which is the potential's less what the bare slabs gain in DFT.", "check_against_measurements": {"summary": "The works were compared with published values for 30 pairs. The 6 pairs of solid elements, whose values rest on estimated surface energies, were 0.27 J/m² off (root mean square), but the 24 of a metal on a carbide, nitride or boride, mostly measured as liquid drops and then raised by 28% (the median by which the solid metals' calculated surface energies exceed their liquids' measured surface tensions), were 1.3 J/m² too high on average, and their differences hardly beat predicting none (1.15 against 1.26 J/m²). The work functions of 41 faces, nearly all of elements, were 0.31 eV off, and 0.11 eV too low on average. Works between other compounds, and the distance, are unchecked. About a fifth of the library was added after this comparison: most of its magnets, ordered alloys and semimetals, every crystal of over 24 atoms, and those with Pr, Nd or a noble gas.", "properties": {"work of separation": {"bar": "missed, with an error in a change of 1.18 J/m², against a bar of 0.45 and 1.44 for predicting no change", "least_change_taken_as_resolved": "1.45 J/m²"}, "contact potential": {"bar": "missed, with an error in a change of 0.41 eV, against a bar of 0.30 and 0.82 for predicting no change", "least_change_taken_as_resolved": "0.45 eV"}}}, "warnings": ["Nothing tests whether the two crystals would react, or whether this interface could be grown. Other faces, endings or oxygen contents can give very different values."], "caution": "Some of these results are doubtful; see the notes after them.", "substrate": {"formula": "NbGe2", "space_group": "P6_222", "lattice_lengths_A": [4.957, 4.957, 6.768], "face": "(10-11)", "cells_in_the_ending": 1, "outer_planes_before_relaxing": "Ge, NbGe at 0.6 Å, Nb at 1.2 Å, NbGe at 1.8 Å", "bare_work_function_eV": 4.56}, "film": {"formula": "Nb3Au", "space_group": "Pm-3n", "lattice_lengths_A": [5.203, 5.203, 5.203], "face": "(100)", "cells_in_the_ending": 1, "outer_planes_before_relaxing": "Nb, Nb₂Au at 1.3 Å, Nb at 2.6 Å", "note": "The lattice lengths are the unstrained crystal's, and the bare levels the strained film's.", "bare_work_function_eV": 3.88}, "fit": "3 cells of Nb₃Au(100) on 2 of NbGe₂(10-11), with [010] along [1-210], in 79.5 Å² and 132 atoms; the film is strained by +2.7% and −4.7% in the plane and +1.1% along its normal", "values": {"work_of_separation_J_per_m2": 3.85, "shortest_distance_across_A": 2.53, "contact_potential_eV": -0.68}, "standard_errors": {}, "definitions": {"work_of_separation_J_per_m2": "The energy to part the interface into two relaxed slabs, with the film still strained.", "shortest_distance_across_A": "The shortest distance between an atom of the substrate and one of the film.", "contact_potential_eV": "The film's work function less the substrate's, on the bare faces that join."}, "search": ["the learned potential PET-MAD, with D3's dispersion, relaxed 48 placings of 6 pairs of endings, and has a work of separation of 4.07 J/m² for this one", "NbGe₂ ends, before relaxing and in one cell of its face, in Ge, NbGe at 0.6 Å, Nb at 1.2 Å, NbGe at 1.8 Å", "Nb₃Au ends, before relaxing and in one cell of its face, in Nb, Nb₂Au at 1.3 Å, Nb at 2.6 Å"], "other_endings": ["in the same DFT with NbGe₂ ending in Ge, Ge at 0.6 Å, NbGe at 1.2 Å, Nb at 1.8 Å and Nb₃Au ending in Nb₂Au, Nb at 1.3 Å, Nb₂Au at 2.6 Å, which ranks 0.23 J/m² behind: contact potential −0.04 eV and work of separation 3.41 J/m² (its joined cell's furthest atom, of Ge, moved 2.24 Å; less sure, for a rearranged joined cell)", "in the same DFT with NbGe₂ ending in Ge, Ge at 0.6 Å, NbGe at 1.2 Å, Nb at 1.8 Å, which ranks 0.26 J/m² behind: contact potential −0.73 eV and work of separation 3.51 J/m² (its joined cell's furthest atom, of Ge, moved 1.29 Å; less sure, for a rearranged joined cell)"], "bonding": "shortest distance across 2.53 Å (Nb–Ge, the film's atom first); contacts within 1.17 times their covalent radii and 0.7 Å of both atoms' shortest: Nb–Ge 21.4 per nm² at 2.53–3.16 Å, Au–Ge 3.8 per nm² at 2.55–2.72 Å, Nb–Nb 8.8 per nm² at 2.70–3.14 Å, Au–Nb 2.5 per nm² at 3.08–3.18 Å", "structure": {"cell_A": [[4.957, 0.0, 0.0], [0.0, 16.03, 0.0], [0.0, 0.0, 40.32]], "symbols": "Ge Ge Ge Ge Nb Nb Nb Ge Ge Ge Ge Ge Ge Nb Nb Nb Ge Ge Ge Ge Ge Ge Nb Nb Nb Ge Ge Ge Ge Ge Ge Nb Nb Nb Ge Ge Ge Ge Ge Ge Nb Nb Nb Ge Ge Ge Ge Ge Ge Nb Nb Nb Ge Ge Ge Ge Ge Ge Nb Nb Nb Ge Ge Ge Ge Ge Ge Nb Nb Nb Ge Ge Nb Nb Au Nb Nb Nb Au Nb Nb Nb Au Nb Nb Nb Au Nb Nb Nb Au Nb Nb Nb Au Nb Nb Nb Au Nb Nb Nb Au Nb Nb Nb Au Nb Nb Nb Au Nb Nb Nb Au Nb Nb Nb Au Nb Nb Nb Au Nb Nb Nb Au Nb Nb Nb Au Nb", "substrate_atoms": 72, "positions_from_the_learned_potential_A": [[3.75, 7.43, 7.03], [3.43, 4.8, 7.0], [0.1, 2.18, 7.58], [1.22, 5.35, 8.18], [1.26, 7.96, 8.27], [2.48, 3.03, 8.82], [3.74, 6.08, 9.53], [1.26, 0.71, 9.39], [0.03, 3.75, 9.91], [3.76, 1.49, 10.62], [1.28, 6.82, 10.65], [2.47, 4.53, 11.24], [3.69, 7.61, 11.83], [1.24, 2.27, 11.86], [4.96, 5.32, 12.45], [3.72, 0.36, 13.05], [3.69, 3.04, 13.07], [2.48, 6.07, 13.63], [1.26, 3.79, 14.25], [1.26, 1.14, 14.27], [4.96, 6.87, 14.89], [3.7, 1.9, 15.46], [3.73, 4.57, 15.47], [2.49, 7.63, 16.07], [1.26, 2.69, 16.69], [1.25, 5.34, 16.66], [2.42, 0.4, 17.23], [3.8, 6.17, 17.87], [3.8, 3.45, 17.92], [0.02, 1.16, 18.52], [1.36, 4.2, 19.14], [1.34, 6.82, 18.96], [2.49, 1.79, 19.68], [3.95, 5.12, 20.25], [4.81, 7.57, 20.88], [4.81, 2.53, 20.88], [1.27, 15.45, 7.03], [0.95, 12.81, 7.0], [2.58, 10.19, 7.58], [3.7, 13.36, 8.18], [3.74, 15.98, 8.27], [0.0, 11.04, 8.82], [1.26, 14.09, 9.53], [3.74, 8.72, 9.39], [2.5, 11.76, 9.91], [1.28, 9.5, 10.62], [3.75, 14.84, 10.65], [4.95, 12.55, 11.24], [1.22, 15.62, 11.83], [3.72, 10.29, 11.86], [2.48, 13.34, 12.45], [1.24, 8.38, 13.05], [1.21, 11.06, 13.07], [4.96, 14.09, 13.63], [3.74, 11.81, 14.25], [3.74, 9.15, 14.27], [2.48, 14.89, 14.89], [1.21, 9.9, 15.46], [1.22, 12.57, 15.46], [4.93, 15.64, 16.04], [3.7, 10.66, 16.68], [3.67, 13.32, 16.66], [0.04, 8.43, 17.34], [1.25, 14.15, 17.86], [1.23, 11.43, 17.9], [2.57, 9.12, 18.56], [3.7, 12.36, 19.24], [3.71, 14.91, 18.86], [4.92, 10.03, 19.8], [1.1, 13.11, 20.26], [0.48, 15.73, 20.71], [2.37, 10.89, 20.69], [3.68, 1.03, 33.2], [1.29, 1.03, 33.19], [0.01, 14.39, 33.32], [2.49, 14.39, 32.16], [0.01, 15.72, 30.75], [0.01, 13.08, 30.74], [2.49, 1.04, 30.66], [2.48, 14.4, 29.52], [3.73, 1.04, 28.12], [1.24, 1.04, 28.12], [0.01, 14.4, 28.12], [2.49, 14.38, 26.81], [0.05, 15.72, 25.5], [0.05, 13.07, 25.53], [2.49, 1.02, 25.51], [2.65, 14.43, 24.19], [3.76, 1.04, 22.92], [1.3, 1.14, 22.85], [0.22, 14.29, 22.96], [2.86, 14.81, 21.48], [3.68, 11.72, 33.2], [1.29, 11.72, 33.19], [0.01, 9.05, 33.32], [2.49, 9.05, 32.16], [0.01, 10.38, 30.75], [0.01, 7.74, 30.74], [2.49, 11.72, 30.66], [2.48, 9.05, 29.52], [3.73, 11.73, 28.12], [1.24, 11.73, 28.12], [0.01, 9.06, 28.12], [2.48, 9.1, 26.79], [0.02, 10.38, 25.48], [4.94, 7.76, 25.47], [2.54, 11.73, 25.48], [2.47, 9.02, 24.13], [3.79, 11.82, 22.75], [1.3, 11.68, 22.96], [4.94, 9.15, 22.89], [2.41, 8.44, 21.26], [3.68, 6.37, 33.2], [1.29, 6.38, 33.19], [0.01, 3.7, 33.32], [2.49, 3.71, 32.16], [0.01, 5.04, 30.75], [0.01, 2.39, 30.74], [2.49, 6.38, 30.66], [2.48, 3.71, 29.52], [3.73, 6.39, 28.12], [1.24, 6.39, 28.12], [0.01, 3.72, 28.12], [2.48, 3.71, 26.85], [4.91, 5.06, 25.59], [4.95, 2.39, 25.53], [2.42, 6.41, 25.55], [2.36, 3.7, 24.34], [3.67, 6.41, 23.07], [1.24, 6.31, 22.85], [4.79, 3.85, 23.06], [2.26, 3.65, 21.71]], "relaxed_positions_A": [[3.75, 7.43, 7.03], [3.43, 4.8, 7.0], [0.1, 2.18, 7.58], [1.22, 5.35, 8.18], [1.26, 7.96, 8.27], [2.48, 3.03, 8.82], [3.74, 6.08, 9.53], [1.26, 0.71, 9.39], [0.03, 3.75, 9.91], [3.76, 1.49, 10.62], [1.28, 6.82, 10.65], [2.47, 4.53, 11.24], [3.69, 7.61, 11.83], [1.24, 2.27, 11.86], [4.96, 5.32, 12.45], [3.72, 0.36, 13.05], [3.69, 3.04, 13.07], [2.48, 6.07, 13.63], [1.26, 3.79, 14.25], [1.26, 1.14, 14.27], [4.96, 6.87, 14.89], [3.7, 1.91, 15.47], [3.72, 4.58, 15.48], [2.49, 7.63, 16.08], [1.23, 2.69, 16.69], [1.25, 5.34, 16.69], [2.42, 0.39, 17.24], [3.82, 6.17, 17.87], [3.76, 3.47, 17.93], [-0.02, 1.16, 18.53], [1.26, 4.2, 19.21], [1.38, 6.81, 18.99], [2.44, 1.81, 19.67], [3.8, 5.17, 20.27], [4.84, 7.55, 20.9], [4.81, 2.52, 20.86], [1.27, 15.45, 7.03], [0.95, 12.81, 7.0], [2.58, 10.19, 7.58], [3.7, 13.36, 8.18], [3.74, 15.98, 8.27], [0.0, 11.04, 8.82], [1.26, 14.09, 9.53], [3.74, 8.72, 9.39], [2.5, 11.76, 9.91], [1.28, 9.5, 10.62], [3.75, 14.84, 10.65], [4.95, 12.55, 11.24], [1.22, 15.62, 11.83], [3.72, 10.29, 11.86], [2.48, 13.34, 12.45], [1.24, 8.38, 13.05], [1.21, 11.06, 13.07], [4.96, 14.09, 13.63], [3.74, 11.81, 14.25], [3.74, 9.15, 14.27], [2.48, 14.89, 14.89], [1.21, 9.9, 15.46], [1.22, 12.57, 15.47], [4.92, 15.64, 16.05], [3.69, 10.67, 16.69], [3.66, 13.32, 16.68], [0.05, 8.42, 17.33], [1.26, 14.14, 17.85], [1.23, 11.43, 17.9], [2.56, 9.14, 18.58], [3.69, 12.33, 19.22], [3.72, 14.9, 18.9], [4.94, 10.04, 19.83], [1.11, 13.11, 20.24], [0.55, 15.7, 20.69], [2.41, 10.92, 20.74], [3.71, 1.0, 33.26], [1.32, 1.0, 33.25], [0.04, 14.36, 33.38], [2.52, 14.36, 32.22], [0.04, 15.69, 30.81], [0.04, 13.05, 30.8], [2.52, 1.0, 30.72], [2.51, 14.36, 29.58], [3.76, 1.01, 28.18], [1.27, 1.01, 28.18], [0.03, 14.37, 28.18], [2.51, 14.38, 26.88], [0.06, 15.66, 25.51], [0.08, 13.01, 25.58], [2.51, 0.99, 25.55], [2.71, 14.37, 24.26], [3.78, 1.03, 22.96], [1.34, 1.08, 22.88], [0.29, 14.26, 22.98], [2.9, 14.81, 21.53], [3.71, 11.68, 33.26], [1.32, 11.69, 33.25], [0.04, 9.01, 33.38], [2.52, 9.02, 32.22], [0.04, 10.35, 30.81], [0.04, 7.7, 30.8], [2.52, 11.69, 30.72], [2.51, 9.02, 29.58], [3.76, 11.7, 28.18], [1.27, 11.7, 28.18], [0.03, 9.03, 28.18], [2.51, 9.04, 26.9], [0.05, 10.35, 25.52], [4.97, 7.74, 25.47], [2.57, 11.69, 25.56], [2.5, 8.98, 24.23], [3.81, 11.8, 22.84], [1.33, 11.64, 23.01], [4.98, 9.15, 22.88], [2.43, 8.44, 21.26], [3.71, 6.34, 33.26], [1.32, 6.34, 33.25], [0.04, 3.67, 33.38], [2.52, 3.67, 32.22], [0.04, 5.0, 30.81], [0.04, 2.36, 30.8], [2.52, 6.35, 30.72], [2.51, 3.68, 29.58], [3.76, 6.36, 28.18], [1.27, 6.35, 28.18], [0.03, 3.68, 28.18], [2.51, 3.66, 26.91], [4.94, 5.05, 25.64], [4.98, 2.35, 25.57], [2.44, 6.38, 25.64], [2.4, 3.71, 24.4], [3.72, 6.42, 23.13], [1.3, 6.31, 22.85], [4.85, 3.83, 23.08], [2.32, 3.51, 21.79]], "largest_force_eV_per_A": 0.065}, "notes_on_the_results": {"known_limit": "The crystals have begun to react or mix, which the values include, where atoms have lost at least half of their shortest bonds to their own crystal and are bonded to the other: 1 Ge of NbGe₂ (from Ge to Au).", "warnings": ["The joined cell has rearranged, moving an atom of Ge in NbGe₂ by 1.3 Å, and another search could end elsewhere."]}, "run_times": ["structure search with the learned potential PET-MAD and D3 (132 atoms): 356 s on 16 vCPUs (AMD EPYC).", "r²SCAN+rVV10 relaxation of a slab in our DFT code, 7 runs (60 to 132 atoms): 84 to 1,358 s each on 16 vCPUs (AMD EPYC, Intel Xeon).", "r²SCAN+rVV10 single point of a slab in our DFT code, 3 runs (132 atoms): 161 to 243 s each on 60 vCPUs (AMD EPYC).", "r²SCAN+rVV10 single point of a slab in our DFT code, 4 runs (60 to 72 atoms): 29 to 178 s each on 16 vCPUs (AMD EPYC, Intel Xeon)."]}